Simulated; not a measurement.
{"molecule": "TaMeCl3", "what": "How trichloro(methyl)tantalum ionises, takes up an electron and breaks into ions, in the gas", "formula": "CH3Cl3Ta", "ligands": {"Me": "methyl"}, "about": "Each species is calculated as one molecule in vacuum, in its lowest form found. Molecules are chosen to fill series, and some have never been made.", "series": ["The ions of MMeCl3, in the gas", "The ions of TaCl3X, in the gas", "The ions of TaMe₄₋ₙClₙ, in the gas", "The ions of TaMeClₙ, in the gas", "Ions by the loss of Me from MMeCl3, in the gas", "Ions by the loss of X from TaCl3X, in the gas", "Ions by the loss of Me from TaMeClₙ, in the gas", "Ions by the loss of Cl from MMeCl3, in the gas", "Ions by the loss of Cl from TaCl3X, in the gas", "Ions by the loss of Cl from TaMeClₙ, in the gas"], "method": {"program": "PySCF 2.15.1, with density fitting. Our own code converges most of its orbitals, by direct minimisation, moves the atoms, and does some of its sums in a faster order.", "structures": "Relaxed in ωB97X-D3(BJ) and def2-TZVP (def2-SVP on C and H past 12 atoms), with core potentials beyond Kr, and with diffuse s and p functions for an anion. Differences of its forces gave the harmonic vibrations. Hirshfeld's charges and spins rest on spherical, spin-restricted Hartree–Fock atoms in their ground configurations, with fractional fillings.", "search": "A neutral's shapes, conformers and spins were searched with the learned potential OrbMol-v2, and then with DFT. Each ion was relaxed in its likely spins, first in def2-SVP, from the neutral's structure, from forms that the potential proposed and, with up to 8 atoms, from stretched and bent ones. It's the lowest form that any start reached, even if its bonds changed. Other isomers weren't searched for, and may lie lower.", "energies": "Differences of single points on those structures, with all electrons and scalar relativity (X2C), in x2c-TZVPPall with diffuse s, p and d functions (on H, x2c-TZVPall with a diffuse s). Each electronic state is the lowest found in ωB97X-D3(BJ), and the other methods start from it. Open shells are unrestricted, and so is a singlet where that was found to lower it. The main method is ωB97M-V, whose VV10 term is added after convergence, and B2GP-PLYP is a double hybrid. Each species has the spin that is lowest in ωB97M-V, unless all three other functionals put another lower. PBE0, and r²SCAN more so, tend to spread a hole or an extra electron too widely, which makes such ions too stable. An anion counts only if it holds its electron, in ωB97M-V and at its own structure, since the energy of one that doesn't depends on the basis.", "CCSD(T)": "On BHandHLYP's determinant of the same state, in x2c-QZVPPall with diffuse s to f functions (on H, x2c-TZVPPall with diffuse s and p). The empty orbitals are cut to the natural ones with fillings over about 10⁻⁴, and MP2 adds the rest. The valence is correlated, with the outer core of groups 1 to 12 and the filled d shell of groups 13 and 14. It isn't extrapolated to a complete basis.", "shared_terms": "Every method's value includes the same spin–orbit shift, from two-component X2C with Boettger's screening, in a split-valence basis, with 30% exact and 70% non-collinear Slater exchange, whose spin part is scaled where a transition metal's spin would otherwise change. In tests that scaling itself lowered a state by up to 0.14 eV (2% of an ionisation energy), and which states had it isn't recorded. The shift can also miss much of a degenerate level's lowering, which matters most in small radicals of heavy metals. Adiabatic values and thresholds are for 0 K, with the same unscaled zero-point energies. Vertical ones have none. An affinity is positive where the anion lies below the neutral.", "neutrals_whose_search_was_refined_in_PBE0-D3(BJ)_in_dft": ["TaMeCl3", "TaCl3", "CH3"]}, "checks_against_measurements": ["On 24 measured vertical ionisation energies of transition metals' compounds (d⁰ and d¹⁰ halides and oxides, metallocenes and two carbonyls), ωB97M-V is off by a mean of 0.22 eV (2.3%), which passes the limit of 5% that was set beforehand, as do its trends. It had no case like this one, so this counts as unchecked.", "On 23 measured adiabatic ionisation energies of transition metals' compounds (small oxides, carbonyls, Cp compounds and three monofluorides), ωB97M-V is off by a mean of 0.22 eV (2.9%), which passes the limit of 5% that was set beforehand, as do its trends. It had no case like this one, so this counts as unchecked.", "On 36 measured adiabatic electron affinities of transition metals' compounds (mostly oxides and carbonyls, with only two halides), ωB97M-V is off by a mean of 0.20 eV (9.8%), which passes the limit of 12% that was set beforehand, as do its trends. It had no case like this one, so this counts as unchecked.", "On 14 measured vertical detachment energies (two thirds of them of metal halides' closed-shell anions), ωB97M-V is off by a mean of 0.13 eV (2.7%), but that is too few to judge. It gave no value for 1 more. Its mean signed error is -2.0%, and its largest is 0.22 eV. Its differences between related molecules are 17% off, and 5 of the 5 that are clearly not zero have the right sign. The other methods' mean errors are PBE0-D3(BJ) 11.1% on 14, r²SCAN-D4 15.0% on 14, B2GP-PLYP-D3(BJ) 5.4% on 14, CCSD(T) 1.2% on 14.", "On 16 measured thresholds of dissociative ionisation (of halomethanes, three hydrides and three carbonyls), ωB97M-V is off by a mean of 0.25 eV (2.1%), which passes the limit of 3% that was set beforehand, as do its trends. It had no case like this one, so this counts as unchecked.", "Vertical affinities and the other thresholds have no check of their own."], "check_of_the_search": "120 of these molecules, of up to 25 atoms, were drawn at random and calculated again from other starts, with twice the search. Of 63 main-group ones, 59 kept their ionisation energies and adiabatic affinity within 0.05 eV (about 0.5% of an ionisation energy), and in 1 a value changed by over 0.2 eV or only one search found the ion. Of 57 with a transition metal, 54 kept their ionisation energies and adiabatic affinity within 0.05 eV (about 0.5% of an ionisation energy), and in none a value changed by over 0.2 eV or only one search found the ion.", "check_in_a_second_code": "Psi4 1.11 repeated ωB97M-V's single points for 56 small molecules drawn at random, from its own first guess and with no search for the electronic state. Of 99 adiabatic ionisation energies and affinities, 88 agree within 0.02 eV (about 0.2% of an ionisation energy, or 1% of an affinity), and 9 differ by over 0.1 eV. In 8 of those Psi4's total energies are the higher, as they would be if it stopped in a higher state. The median difference is 0.3 meV. ", "doubts": ["Some of these results are doubtful; see the notes after them."], "ionisation": {"vertical_ionisation_energy": {"eV": {"ωB97M-V": 7.38, "PBE0-D3(BJ)": 7.27, "r²SCAN-D4": 7.15, "B2GP-PLYP-D3(BJ)": 7.16, "CCSD(T)": 7.24}, "agreement": "They agree on its sign, and span 0.23 eV (3% of ωB97M-V's).", "of_which_eV": {"spin–orbit": 0.03}}, "adiabatic_ionisation_energy": {"eV": {"ωB97M-V": 6.89, "PBE0-D3(BJ)": 6.77, "r²SCAN-D4": 6.67, "B2GP-PLYP-D3(BJ)": 6.71, "CCSD(T)": 6.81}, "agreement": "They agree on its sign, and span 0.22 eV (3% of ωB97M-V's).", "of_which_eV": {"zero-point": 0.02, "spin–orbit": 0.01}}, "the_ion's_relaxation_from_the_neutral's_structure_in_ωB97M-V_eV": -0.49, "the_orbital_that_is_emptied_in_ωB97M-V": {"percent_on": {"Ta 5d": 72, "Cl 3p": 17, "beyond the free atoms' filled and partly filled shells": 5}, "rms_radius_Å": 1.6, "without_that_electron_it_is_a": "singlet"}}, "attachment": {"vertical_electron_affinity": {"eV": {"ωB97M-V": 1.17, "PBE0-D3(BJ)": 1.14, "r²SCAN-D4": 1.08, "B2GP-PLYP-D3(BJ)": 1.04, "CCSD(T)": 1.1}, "agreement": "They agree on its sign, and span 0.13 eV (11% of ωB97M-V's).", "of_which_eV": {"spin–orbit": 0.02}}, "adiabatic_electron_affinity": {"eV": {"ωB97M-V": 1.47, "PBE0-D3(BJ)": 1.36, "r²SCAN-D4": 1.29, "B2GP-PLYP-D3(BJ)": 1.32, "CCSD(T)": 1.4}, "agreement": "They agree on its sign, and span 0.18 eV (12% of ωB97M-V's).", "of_which_eV": {"zero-point": 0.04, "spin–orbit": 0.01}}, "anion's_vertical_detachment_energy": {"eV": {"ωB97M-V": 1.88, "PBE0-D3(BJ)": 1.82, "r²SCAN-D4": 1.76, "B2GP-PLYP-D3(BJ)": 1.73, "CCSD(T)": 1.78}, "agreement": "They agree on its sign, and span 0.15 eV (8% of ωB97M-V's).", "of_which_eV": {"spin–orbit": 0.02}}, "the_ion's_relaxation_from_the_neutral's_structure_in_ωB97M-V_eV": -0.27, "the_extra_electron's_orbital_in_the_relaxed_anion_in_ωB97M-V": {"percent_on": {"Ta 5d": 75, "Cl 3p": 16, "beyond the free atoms' filled and partly filled shells": 7}, "rms_radius_Å": 1.6, "without_that_electron_it_is_a": "doublet"}}, "breaking": {"a_threshold_is": "The least energy that an electron has to bring, for two parts at rest in their lowest forms. An ion can appear later than that, since no barrier or rate of breaking is calculated, and attachment happens only at the molecule's resonances, which aren't calculated either. A negative threshold means that the step gives out energy. To break a bond into neutrals or an ion pair, an electron usually has to excite the molecule first, which can take several eV more than the energy given. Only the breaks that are listed were calculated, and another, such as one within a ligand or the loss of H2 or HX, may need less.", "breaks": [{"parts": [{"species": "TaCl3", "name": "tantalum trichloride", "spins": {"TaCl3": "singlet", "TaCl3⁺": "doublet", "TaCl3⁻": "quartet"}, "in_ωB97M-V_eV": {"adiabatic ionisation energy": 7.69, "adiabatic electron affinity": 1.27}}, {"species": "CH3", "name": "methyl radical", "spins": {"CH3": "doublet", "CH3⁺": "singlet", "CH3⁻": "singlet"}, "in_ωB97M-V_eV": {"adiabatic ionisation energy": 9.74, "adiabatic electron affinity": 0.05}}], "thresholds": [{"bond dissociation energy at 0 K": "TaMeCl3 → TaCl3 + CH3", "eV": {"ωB97M-V": 2.79, "PBE0-D3(BJ)": 2.87, "r²SCAN-D4": 2.72, "B2GP-PLYP-D3(BJ)": 2.84, "CCSD(T)": 2.75}, "agreement": "They agree on its sign, and span 0.15 eV (5% of ωB97M-V's).", "of_which_eV": {"zero-point": -0.15, "spin–orbit": -0.13}}, {"dissociative ionisation": "e⁻ + TaMeCl3 → TaCl3⁺ + CH3 + 2 e⁻", "eV": {"ωB97M-V": 10.49, "PBE0-D3(BJ)": 10.39, "r²SCAN-D4": 10.21, "B2GP-PLYP-D3(BJ)": 10.34, "CCSD(T)": 10.35}, "agreement": "They agree on its sign, and span 0.28 eV (3% of ωB97M-V's).", "of_which_eV": {"zero-point": -0.13, "spin–orbit": 0.03}, "dissociation_energy_of_TaMeCl3⁺_into_these_in_ωB97M-V_eV": 3.6}, {"dissociative ionisation": "e⁻ + TaMeCl3 → TaCl3 + CH3⁺ + 2 e⁻", "eV": {"ωB97M-V": 12.53, "PBE0-D3(BJ)": 12.86, "r²SCAN-D4": 12.88, "B2GP-PLYP-D3(BJ)": 12.61, "CCSD(T)": 12.56}, "agreement": "They agree on its sign, and span 0.35 eV (3% of ωB97M-V's).", "of_which_eV": {"zero-point": -0.11, "spin–orbit": -0.13}, "dissociation_energy_of_TaMeCl3⁺_into_these_in_ωB97M-V_eV": 5.64}, {"dissociative attachment": "e⁻ + TaMeCl3 → TaCl3⁻ + CH3", "eV": {"ωB97M-V": 1.52, "PBE0-D3(BJ)": 1.46, "r²SCAN-D4": 1.44, "B2GP-PLYP-D3(BJ)": 1.6, "CCSD(T)": 1.45}, "agreement": "They agree on its sign, and span 0.16 eV (11% of ωB97M-V's).", "of_which_eV": {"zero-point": -0.17, "spin–orbit": 0.04}, "dissociation_energy_of_TaMeCl3⁻_into_these_in_ωB97M-V_eV": 2.99}, {"dissociative attachment": "e⁻ + TaMeCl3 → TaCl3 + CH3⁻", "eV": {"ωB97M-V": 2.74, "PBE0-D3(BJ)": 2.95, "r²SCAN-D4": 2.85, "B2GP-PLYP-D3(BJ)": 2.89, "CCSD(T)": 2.7}, "agreement": "They agree on its sign, and span 0.25 eV (9% of ωB97M-V's).", "of_which_eV": {"zero-point": -0.18, "spin–orbit": -0.13}, "dissociation_energy_of_TaMeCl3⁻_into_these_in_ωB97M-V_eV": 4.21}, {"ion pair": "e⁻ + TaMeCl3 → TaCl3⁺ + CH3⁻ + e⁻", "eV": {"ωB97M-V": 10.43, "PBE0-D3(BJ)": 10.46, "r²SCAN-D4": 10.34, "B2GP-PLYP-D3(BJ)": 10.39, "CCSD(T)": 10.29}, "agreement": "They agree on its sign, and span 0.17 eV (2% of ωB97M-V's).", "of_which_eV": {"zero-point": -0.16, "spin–orbit": 0.03}}]}, {"parts": [{"species": "TaMeCl2", "name": "dichloro(methyl)tantalum", "spins": {"TaMeCl2": "triplet", "TaMeCl2⁺": "doublet", "TaMeCl2⁻": "doublet"}, "in_ωB97M-V_eV": {"adiabatic ionisation energy": 7.15, "adiabatic electron affinity": 1.14}}, {"species": "Cl", "name": "chlorine atom", "spins": {"Cl": "doublet", "Cl⁺": "triplet", "Cl⁻": "singlet"}, "in_ωB97M-V_eV": {"adiabatic ionisation energy": 12.99, "adiabatic electron affinity": 3.59}}], "thresholds": [{"bond dissociation energy at 0 K": "TaMeCl3 → TaMeCl2 + Cl", "eV": {"ωB97M-V": 4.64, "PBE0-D3(BJ)": 4.62, "r²SCAN-D4": 4.71, "B2GP-PLYP-D3(BJ)": 4.69, "CCSD(T)": 4.58}, "agreement": "They agree on its sign, and span 0.13 eV (3% of ωB97M-V's).", "of_which_eV": {"zero-point": -0.05, "spin–orbit": -0.06}}, {"dissociative ionisation": "e⁻ + TaMeCl3 → TaMeCl2⁺ + Cl + 2 e⁻", "eV": {"ωB97M-V": 11.79, "PBE0-D3(BJ)": 11.73, "r²SCAN-D4": 11.73, "B2GP-PLYP-D3(BJ)": 11.75, "CCSD(T)": 11.75}, "agreement": "They agree on its sign, and span 0.06 eV (1% of ωB97M-V's).", "of_which_eV": {"zero-point": -0.06, "spin–orbit": -0.04}, "dissociation_energy_of_TaMeCl3⁺_into_these_in_ωB97M-V_eV": 4.9}, {"dissociative ionisation": "e⁻ + TaMeCl3 → TaMeCl2 + Cl⁺ + 2 e⁻", "eV": {"ωB97M-V": 17.63, "PBE0-D3(BJ)": 17.59, "r²SCAN-D4": 17.74, "B2GP-PLYP-D3(BJ)": 17.58, "CCSD(T)": 17.48}, "agreement": "They agree on its sign, and span 0.26 eV (1% of ωB97M-V's).", "of_which_eV": {"zero-point": -0.05, "spin–orbit": -0.03}, "dissociation_energy_of_TaMeCl3⁺_into_these_in_ωB97M-V_eV": 10.74}, {"dissociative attachment": "e⁻ + TaMeCl3 → TaMeCl2⁻ + Cl", "eV": {"ωB97M-V": 3.5, "PBE0-D3(BJ)": 3.65, "r²SCAN-D4": 3.72, "B2GP-PLYP-D3(BJ)": 3.57, "CCSD(T)": 3.37}, "agreement": "They agree on its sign, and span 0.35 eV (10% of ωB97M-V's).", "of_which_eV": {"zero-point": -0.07, "spin–orbit": -0.12}, "dissociation_energy_of_TaMeCl3⁻_into_these_in_ωB97M-V_eV": 4.97}, {"dissociative attachment": "e⁻ + TaMeCl3 → TaMeCl2 + Cl⁻", "eV": {"ωB97M-V": 1.06, "PBE0-D3(BJ)": 1.1, "r²SCAN-D4": 1.14, "B2GP-PLYP-D3(BJ)": 1.18, "CCSD(T)": 1.06}, "agreement": "They agree on its sign, and span 0.12 eV (11% of ωB97M-V's).", "of_which_eV": {"zero-point": -0.05, "spin–orbit": -0.02}, "dissociation_energy_of_TaMeCl3⁻_into_these_in_ωB97M-V_eV": 2.53}, {"ion pair": "e⁻ + TaMeCl3 → TaMeCl2⁺ + Cl⁻ + e⁻", "eV": {"ωB97M-V": 8.21, "PBE0-D3(BJ)": 8.21, "r²SCAN-D4": 8.16, "B2GP-PLYP-D3(BJ)": 8.24, "CCSD(T)": 8.22}, "agreement": "They agree on its sign, and span 0.08 eV (1% of ωB97M-V's).", "of_which_eV": {"zero-point": -0.06, "spin–orbit": 0.0}}]}], "notes": ["In ωB97M-V the lowest dissociative ionisation here is e⁻ + TaMeCl3 → TaCl3⁺ + CH3 + 2 e⁻, at 10.49 eV. It's the lowest in the other methods too.", "In ωB97M-V the lowest dissociative attachment here is e⁻ + TaMeCl3 → TaMeCl2 + Cl⁻, at 1.06 eV. It's the lowest in the other methods too."]}, "structures": [{"species": "TaMeCl3", "spin": "doublet", "⟨S²⟩_in_ωB97M-V": 0.75, "in_ωB97X-D3(BJ)": {"parts": [{"part": "Ta", "count": 1, "Hirshfeld_charge_e": 0.57, "Hirshfeld_spin": 0.8}, {"part": "Me", "count": 1, "distances_Å": {"Ta–C": 2.124}, "Hirshfeld_charge_e": -0.12, "Hirshfeld_spin": 0.04}, {"part": "Cl", "count": 3, "distances_Å": {"Ta–Cl": 2.284}, "Hirshfeld_charge_e": -0.14, "Hirshfeld_spin": 0.04}], "angles_degrees": {"C–Ta–Cl": [99, 116], "Cl–Ta–Cl": [107, 128]}, "zero_point_energy_eV": 1.051, "harmonic_wavenumbers_cm⁻¹": "78 95 96 110 143 185 396 396 403 541 554 605 1236 1426 1432 3029 3112 3124", "atoms_Å": "Ta 0.000 0.000 0.000; C 0.070 0.738 1.990; H -0.395 0.014 2.669; H -0.492 1.676 2.059; H 1.097 0.921 2.326; Cl 0.828 1.822 -1.100; Cl 1.015 -2.021 0.319; Cl -2.081 -0.415 -0.859"}}, {"species": "TaMeCl3⁺", "spin": "singlet", "spins_relaxed": ["singlet", "triplet"], "starts_relaxed": {"by the learned potential": 24, "by DFT": 9}, "in_ωB97X-D3(BJ)": {"parts": [{"part": "Ta", "count": 1, "Hirshfeld_charge_e": 0.8}, {"part": "Me", "count": 1, "distances_Å": {"Ta–C": 2.068}, "Hirshfeld_charge_e": 0.07}, {"part": "Cl", "count": 3, "distances_Å": {"Ta–Cl": 2.208}, "Hirshfeld_charge_e": 0.04}], "angles_degrees": {"C–Ta–Cl": [105, 106], "Cl–Ta–Cl": [113]}, "zero_point_energy_eV": 1.067, "harmonic_wavenumbers_cm⁻¹": "110 116 117 158 160 162 461 468 468 565 565 596 1240 1385 1385 3022 3119 3119", "atoms_Å": "Ta 0.000 0.000 0.000; C 0.082 -1.488 1.434; H -0.677 -1.303 2.204; H 1.075 -1.499 1.901; H -0.108 -2.463 0.967; Cl 0.388 1.886 1.082; Cl -2.035 -0.112 -0.850; Cl 1.577 -0.499 -1.463"}}, {"species": "TaMeCl3⁻", "spin": "triplet", "⟨S²⟩_in_ωB97M-V": 2.01, "spins_relaxed": ["singlet", "triplet"], "electronic_energies_of_other_low_spins_over_this_one_eV": {"singlet": {"ωB97M-V": 0.11, "PBE0-D3(BJ)": 0.19, "r²SCAN-D4": 0.11, "B2GP-PLYP-D3(BJ)": 0.08, "note": "This is a mixture of spins (⟨S²⟩ is 0.28 in ωB97M-V), so the pure singlet's gap may differ much."}}, "starts_relaxed": {"by the learned potential": 40, "by DFT": 16}, "in_ωB97X-D3(BJ)": {"parts": [{"part": "Ta", "count": 1, "Hirshfeld_charge_e": 0.33, "Hirshfeld_spin": 1.6}, {"part": "Me", "count": 1, "distances_Å": {"Ta–C": 2.187}, "Hirshfeld_charge_e": -0.29, "Hirshfeld_spin": 0.08}, {"part": "Cl", "count": 3, "distances_Å": {"Ta–Cl": 2.394}, "Hirshfeld_charge_e": -0.34, "Hirshfeld_spin": 0.1}], "angles_degrees": {"C–Ta–Cl": [105, 110], "Cl–Ta–Cl": [111, 115]}, "zero_point_energy_eV": 1.009, "harmonic_wavenumbers_cm⁻¹": "21 24 77 87 88 187 322 325 327 494 566 581 1201 1445 1447 2982 3047 3054", "atoms_Å": "Ta 0.000 0.000 0.000; C 0.130 -1.542 1.546; H -0.593 -1.381 2.359; H 1.131 -1.548 2.002; H -0.048 -2.551 1.146; Cl 0.426 2.054 1.153; Cl -2.191 0.001 -0.964; Cl 1.642 -0.629 -1.624"}}], "notes_on_the_results": {"doubts": ["The singlet of TaMeCl3⁻ lies too close to its triplet to be sure of its spin.", "The methods disagree on the spin of TaCl3: the triplet is lower in PBE0-D3(BJ), by up to 0.03 eV. The relaxed TaCl3 is taken as the singlet in every method.", "In ωB97M-V, TaCl3 is a mixture of spins (⟨S²⟩ is 0.43, against 0.00 for a pure singlet), and no energy is corrected for that.", "The doublet of TaCl3⁻ lies too close to its quartet to be sure of its spin.", "The methods disagree on the spin of TaMeCl2: the singlet is lower in ωB97M-V, by up to 0.02 eV. The relaxed TaMeCl2 is taken as the triplet in every method.", "The methods disagree on the spin of TaMeCl2⁻: the quartet is lower in PBE0-D3(BJ) and r²SCAN-D4, by up to 0.12 eV. The relaxed TaMeCl2⁻ is taken as the doublet in every method."]}, "run_times": ["ωB97X-D3(BJ) relaxations of a neutral species, with its vibrations, and its single points in four functionals and with spin–orbit coupling, and its ions at that structure, its Hartree–Fock orbitals and its dipole in small fields, in PySCF (8 atoms): 905 s on 8 vCPUs (AMD EPYC).", "CCSD(T) in a quadruple-zeta basis, in PySCF, 18 runs (4 to 8 atoms): 267 to 3,484 s each on 16 vCPUs (AMD EPYC, Intel Xeon).", "search over the ions' shapes, conformers and spins, with the learned potential OrbMol-v2, 4 runs (4 to 8 atoms): 21 to 27 s each on 4 vCPUs (AMD EPYC, Intel Xeon).", "ωB97X-D3(BJ) relaxations of a cation, with its vibrations, and its single points in four functionals and with spin–orbit coupling, in PySCF (8 atoms): 437 s on 8 vCPUs (AMD EPYC).", "ωB97X-D3(BJ) relaxations of an anion, with its vibrations, and its single points in four functionals and with spin–orbit coupling, in PySCF (8 atoms): 1,577 s on 8 vCPUs (AMD EPYC).", "ωB97X-D3(BJ) relaxations of a neutral species, with its vibrations, and its single points in four functionals and with spin–orbit coupling, and its ions at that structure, its Hartree–Fock orbitals and its dipole in small fields, in PySCF, 4 runs (1 to 7 atoms): 20 to 1,909 s each on 4 vCPUs (AMD EPYC).", "ωB97X-D3(BJ) relaxations of a cation, with its vibrations, and its single points in four functionals and with spin–orbit coupling, in PySCF, 4 runs (1 to 7 atoms): 14 to 848 s each on 4 vCPUs (AMD EPYC, Intel Xeon).", "ωB97X-D3(BJ) relaxations of an anion, with its vibrations, and its single points in four functionals and with spin–orbit coupling, in PySCF, 4 runs (1 to 7 atoms): 13 to 2,232 s each on 4 vCPUs (AMD EPYC, Intel Xeon).", "CCSD(T) in a quadruple-zeta basis, in PySCF, 6 runs (1 to 4 atoms): 6 to 14 s each on 4 vCPUs (AMD EPYC).", "search over shapes, conformers and spins, with the learned potential OrbMol-v2 (7 atoms): 25 s on 4 vCPUs (AMD EPYC)."]}